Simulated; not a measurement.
{"material": "amorphous Zn₄₀In₂₈Hf₁₈Ge₁₄ oxide", "family": "amorphous oxide semiconductors", "design": {"base": "Zn", "second": "Ge", "second_percent": 14, "third": "Hf", "third_percent": 18, "fourth": "In", "fourth_percent": 28}, "nominal_atomic_percent": {"Ge": 5.69, "Hf": 7.32, "In": 11.38, "O": 59.35, "Zn": 16.26}, "method": "The learned potential PET-MAD-S 1.6 cooled 6 melts of about 100 atoms (starting temperature 3000 to 3700 K) at 65 to 81 K/ps, with its pressure corrected to DFT's, to 45% of their starting temperature, and then to 300 K in a few ps. r²SCAN+rVV10 then relaxed each glass's atoms and volume at 0 K. Springs kept the hot anions from pairing. So fast a quench leaves more disorder than a real glass has, and the composition may really crystallise or unmix. VASP then calculated the cells in r²SCAN+rVV10 at one k-point, without spin. A learned potential proposes how the ions follow a strain or a field, and directions in which it slides are pinned. That can leave one cell's modulus a fifth too high. The moduli are Voigt's averages, an upper bound. Neighbours are counted within 1.32 times the cation's usual distance to its three nearest anions, and their means are over the cations. The mean bond length averages each kind of bond's median. The formation energy is from the elements' crystals and molecules, with no correction. The electrons' responses are plain r²SCAN's. The spectrum is of independent electrons on a finer mesh, with the empty bands raised by HSE06's shift. Tauc's line is fitted where α is 30,000 to 200,000 per cm, and no gap is given where it ends well below the cells' lowest transitions. The index is at 633 nm, from ε∞ in a finite field, with that spectrum's dispersion.", "check_against_measurements": {"summary": "Against measurements on dense films and bulk glasses of oxides and oxynitrides, this method's mean error, and its root-mean-square error in a change, were: density 1% low and 5% (45 cases); Young's modulus 18% low and 21% (29 cases); index 1% high and 3% (34 cases); dielectric constant κ 3% low and 37% (76 cases); Tauc gap 13% low and 23% (31 cases, and 1 with no value). Over amorphous materials of all sorts, they were 1% high and 2% for 50 bond lengths, and 1% high and 13% for 53 coordination numbers. No formation energy or thermal conductivity was compared.", "properties": {"density": {"bar": "met", "least_change_taken_as_resolved": "12%"}, "Young's modulus": {"bar": "missed, with an error in a change of 21% (23% among films), against a bar of 11% and 64% for predicting no change", "least_change_taken_as_resolved": "26%"}, "refractive index": {"bar": "missed, with an error in a change of 4.1% among films, against a bar of 3.5% and 19% for predicting no change", "least_change_taken_as_resolved": "7%"}, "dielectric constant κ": {"bar": "missed, with an error in a change of 37% (45% among films), against a bar of 15% and 90% for predicting no change", "least_change_taken_as_resolved": "57%"}, "mean bond length": {"bar": "missed, with an error in a change of 2.7% among films, against a bar of 2% and 22% for predicting no change", "least_change_taken_as_resolved": "4%"}, "mean coordination number": {"bar": "missed, with an error in a change of 13% (15% among films), against a bar of 10% and 69% for predicting no change", "least_change_taken_as_resolved": "17%"}}}, "density_g_per_cm3": {"mean": 6.682, "standard_error": 0.084, "cells": 6}, "youngs_modulus_gpa": {"mean": 101.788, "standard_error": 3.06, "cells": 6}, "refractive_index": {"mean": 2.019, "standard_error": 0.011, "cells": 4}, "static_dielectric_constant": {"mean": 15.124, "standard_error": 0.708, "cells": 4}, "mean_coordination": {"mean": 5.037, "standard_error": 0.05, "cells": 6}, "mean_bond_length_angstrom": {"mean": 2.044, "standard_error": 0.006, "cells": 6}, "formation_energy_ev_per_atom": {"mean": -2.128, "standard_error": 0.009, "cells": 6}, "neighbours": {"Ge": {"O": {"number": 4.294, "median_distance_angstrom": 1.774}}, "Hf": {"O": {"number": 6.159, "median_distance_angstrom": 2.109}}, "In": {"O": {"number": 5.559, "median_distance_angstrom": 2.149}}, "O": {"Ge": {"number": 0.41, "median_distance_angstrom": 1.774}, "Hf": {"number": 0.761, "median_distance_angstrom": 2.109}, "In": {"number": 1.062, "median_distance_angstrom": 2.149}, "Zn": {"number": 1.219, "median_distance_angstrom": 2.004}}, "Zn": {"O": {"number": 4.429, "median_distance_angstrom": 2.004}}}, "notes_on_the_results": {"remarks": ["HSE06's highest filled and lowest empty levels at Γ, which may be a defect's, lie 3.14, 3.06, 2.91, 3.29 eV apart in the cells. It puts the six levels on each side of the gap 1.21 eV further apart, on average, than r²SCAN does.", "No Tauc gap is given, since the fitted line ends below the cells' lowest transitions.", "The cells' own indices are 2.047, 2.001, 2.001, 2.025, and those cells' mean density is 6.663 g/cm³."]}, "run_times": ["melt and quench on the learned potential PET-MAD-S 1.6 (with VASP's single points, to correct its pressure), 6 runs (96 to 103 atoms): 2,587 to 4,317 s each on 16 vCPUs (AMD EPYC).", "r²SCAN+rVV10 relaxation in VASP, 6 runs (96 to 103 atoms): 2,236 to 7,060 s each on 16 vCPUs (AMD EPYC, Intel Xeon).", "r²SCAN response to a field in VASP, 4 runs (96 to 103 atoms): 1,160 to 2,224 s each on 16 vCPUs (AMD EPYC, Intel Xeon).", "r²SCAN+rVV10 force constants in VASP, 4 runs (96 to 103 atoms): 1,533 to 3,074 s each on 16 vCPUs (AMD EPYC, Intel Xeon).", "r²SCAN+rVV10 elastic constants in VASP, 6 runs (96 to 103 atoms): 2,515 to 10,385 s each on 16 vCPUs (AMD EPYC).", "HSE06 levels in VASP, 4 runs (96 to 103 atoms): 276 to 534 s each on 16 vCPUs (AMD EPYC, Intel Xeon).", "r²SCAN optical spectrum in VASP, 4 runs (96 to 103 atoms): 1,108 to 2,707 s each on 16 vCPUs (AMD EPYC)."]}